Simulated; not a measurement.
{"formula": "Zn4P6N12S", "space_group": "I-43m", "property": "phonon spectrum", "method": {"name": "harmonic phonons by finite displacements in r²SCAN", "program": "The DFT code for the forces and phonopy 4.13 for the interpolation, with our own scripts for the force constants and sums", "known_error": "In our tests of r²SCAN on insulators without moments, the highest optical frequency at Γ, without any longitudinal shift, was typically 1.3% from the measured one (91 crystals) and the entropy at 298 K 1.2% (62), with nine in ten within about 6 and 4%, but one soft polar mode was 30% too low."}, "notes": ["The force constants are from frozen waves at 5 distinct wavevectors, on a superlattice that is at least 16 Å across.", "The LO–TO splitting is from Born charges and ε∞ found by perturbation theory with r²SCAN.", "The optical frequencies at Γ are without the shift of the longitudinal modes.", "The sums over the modes are given whether or not the crystal survives to each temperature, and leave out anharmonicity and thermal expansion.", "An instability between the calculated wavevectors could be missed, as could a weak one to a uniform strain.", "The Debye temperature is that of a Debye spectrum with the same mean frequency, and can lie far from the usual one, which rests on the sound waves.", "The dispersion's lines are in the reciprocal axes of the conventional cell, and run from Γ up to the wave that doubles the primitive cell. A point with * is interpolated, which is least sure for the lowest branches, and can make a real mode imaginary. At ζ = 0 the longitudinal modes have their shift for that direction.", "The remaining notes are on the crystal's structure and ground state.", "The gap in r²SCAN is typically 20 to 30% too narrow, by our tests."], "values": {"has_imaginary_modes": false, "highest_frequency_cm-1": 1159, "optical_frequencies_at_gamma_cm-1": [138, 138, 138, 154, 154, 154, 178, 178, 198, 200, 200, 200, 265, 265, 265, 278, 278, 278, 288, 301, 301, 301, 378, 378, 378, 399, 399, 419, 441, 441, 441, 507, 507, 507, 564, 564, 564, 588, 588, 588, 662, 662, 740, 745, 745, 745, 775, 775, 860, 860, 860, 910, 910, 910, 975, 1028, 1028, 1028, 1037, 1037, 1037, 1116, 1116, 1137, 1137, 1137], "highest_longitudinal_frequency_at_gamma_cm-1": 1151, "frequencies_at_zone_boundary_cm-1": {"N": [100, 104, 115, 118, 138, 148, 151, 155, 168, 172, 178, 188, 191, 200, 207, 248, 251, 273, 287, 288, 296, 296, 306, 315, 317, 334, 354, 393, 394, 399, 431, 447, 460, 464, 480, 487, 517, 522, 548, 576, 578, 585, 609, 662, 682, 731, 739, 751, 775, 792, 814, 836, 862, 863, 870, 919, 946, 998, 1003, 1019, 1034, 1043, 1048, 1105, 1118, 1133, 1135, 1144, 1159], "H": [110, 110, 110, 150, 150, 150, 152, 152, 152, 185, 185, 202, 202, 202, 212, 275, 275, 275, 297, 297, 297, 299, 299, 338, 338, 338, 357, 357, 357, 402, 402, 402, 460, 472, 472, 472, 524, 524, 555, 555, 555, 615, 615, 615, 724, 727, 727, 806, 806, 806, 819, 819, 819, 878, 901, 901, 901, 1011, 1011, 1011, 1043, 1043, 1043, 1084, 1128, 1128, 1154, 1154, 1154]}, "dispersion_cm-1": {"(ζ, 0, 0)": {"ζ = 0": [0, 0, 0, 138, 138, 139, 154, 154, 154, 178, 178, 198, 200, 200, 212, 265, 265, 265, 278, 278, 278, 288, 301, 301, 310, 378, 378, 378, 399, 399, 419, 441, 441, 448, 507, 507, 507, 564, 564, 575, 588, 588, 612, 662, 662, 740, 745, 745, 745, 775, 775, 860, 860, 885, 910, 910, 927, 975, 1028, 1028, 1037, 1037, 1037, 1116, 1116, 1137, 1137, 1137, 1151], "ζ = 1/2": [93, 93, 120, 133, 133, 148, 155, 155, 158, 170, 177, 189, 199, 199, 210, 235, 269, 269, 290, 293, 293, 297, 309, 309, 326, 342, 362, 362, 396, 405, 432, 452, 452, 461, 468, 468, 530, 549, 559, 559, 567, 604, 604, 632, 704, 732, 733, 772, 772, 790, 802, 840, 840, 876, 910, 910, 922, 990, 1017, 1017, 1040, 1042, 1042, 1098, 1118, 1137, 1145, 1145, 1153], "ζ = 1": [110, 110, 110, 150, 150, 150, 152, 152, 152, 185, 185, 202, 202, 202, 212, 275, 275, 275, 297, 297, 297, 299, 299, 338, 338, 338, 357, 357, 357, 402, 402, 402, 460, 472, 472, 472, 524, 524, 555, 555, 555, 615, 615, 615, 724, 727, 727, 806, 806, 806, 819, 819, 819, 878, 901, 901, 901, 1011, 1011, 1011, 1043, 1043, 1043, 1084, 1128, 1128, 1154, 1154, 1154]}, "(ζ, ζ, 0)": {"ζ = 0": [0, 0, 0, 138, 138, 139, 154, 154, 154, 178, 178, 198, 200, 200, 212, 265, 265, 265, 278, 278, 278, 288, 301, 301, 310, 378, 378, 378, 399, 399, 419, 441, 441, 448, 507, 507, 507, 564, 564, 575, 588, 588, 612, 662, 662, 740, 745, 745, 745, 775, 775, 860, 860, 885, 910, 910, 927, 975, 1028, 1028, 1037, 1037, 1037, 1116, 1116, 1137, 1137, 1137, 1151], "ζ = 1/4*": [59, 70, 117, 128, 134, 137, 153, 155, 155, 172, 176, 190, 197, 201, 226, 228, 258, 267, 285, 286, 286, 300, 304, 307, 327, 345, 363, 386, 400, 407, 411, 446, 453, 461, 486, 501, 505, 557, 557, 572, 576, 592, 610, 662, 674, 736, 740, 748, 759, 783, 793, 850, 857, 873, 896, 915, 938, 983, 1019, 1022, 1035, 1041, 1043, 1109, 1117, 1136, 1138, 1141, 1154], "ζ = 1/2": [100, 104, 115, 118, 138, 148, 151, 155, 168, 172, 178, 188, 191, 200, 207, 248, 251, 273, 287, 288, 296, 296, 306, 315, 317, 334, 354, 393, 394, 399, 431, 447, 460, 464, 480, 487, 517, 522, 548, 576, 578, 585, 609, 662, 682, 731, 739, 751, 775, 792, 814, 836, 862, 863, 870, 919, 946, 998, 1003, 1019, 1034, 1043, 1048, 1105, 1118, 1133, 1135, 1144, 1159]}, "(ζ, ζ, ζ)": {"ζ = 0": [0, 0, 0, 138, 138, 139, 154, 154, 154, 178, 178, 198, 200, 200, 212, 265, 265, 265, 278, 278, 278, 288, 301, 301, 310, 378, 378, 378, 399, 399, 419, 441, 441, 448, 507, 507, 507, 564, 564, 575, 588, 588, 612, 662, 662, 740, 745, 745, 745, 775, 775, 860, 860, 885, 910, 910, 927, 975, 1028, 1028, 1037, 1037, 1037, 1116, 1116, 1137, 1137, 1137, 1151], "ζ = 1/2": [118, 118, 118, 127, 127, 127, 131, 131, 179, 179, 179, 198, 202, 202, 202, 256, 256, 281, 281, 281, 297, 297, 297, 304, 304, 312, 379, 396, 396, 396, 441, 441, 441, 506, 506, 506, 519, 519, 519, 524, 578, 578, 661, 661, 661, 737, 737, 737, 791, 791, 791, 866, 866, 866, 870, 870, 973, 1005, 1005, 1005, 1027, 1048, 1048, 1117, 1117, 1117, 1147, 1147, 1147], "ζ = 1": [110, 110, 110, 150, 150, 150, 152, 152, 152, 185, 185, 202, 202, 202, 212, 275, 275, 275, 297, 297, 297, 299, 299, 338, 338, 338, 357, 357, 357, 402, 402, 402, 460, 472, 472, 472, 524, 524, 555, 555, 555, 615, 615, 615, 724, 727, 727, 806, 806, 806, 819, 819, 819, 878, 901, 901, 901, 1011, 1011, 1011, 1043, 1043, 1043, 1084, 1128, 1128, 1154, 1154, 1154]}}, "density_of_states": {"bin_width_cm-1": 100, "percent_of_modes": [2, 18, 12, 11, 10, 9, 4, 8, 7, 4, 8, 8]}, "mean_frequency_cm-1": 550, "mean_frequency_by_element_cm-1": {"Zn": 178, "P": 592, "N": 677, "S": 267}, "debye_temperature_of_the_mean_frequency_K": 1056, "widest_gap_cm-1": 36, "branch_groups": [{"branches": 63, "range_cm-1": [0, 1048], "kinetic_energy_percent": {"N": 49, "P": 27, "Zn": 19}}, {"branches": 6, "range_cm-1": [1084, 1159], "kinetic_energy_percent": {"N": 84, "P": 16}}], "zero_point_energy_meV_per_atom": 102.3, "vibrational_free_energy_meV_per_atom": {"50 K": 102, "100 K": 101, "200 K": 96, "298 K": 85, "600 K": 23, "1000 K": -110}, "vibrational_entropy_J_per_K_mol_atoms": {"50 K": 0.5, "100 K": 2.7, "200 K": 8.1, "298 K": 13.2, "600 K": 25.9, "1000 K": 37.3}, "isochoric_heat_capacity_J_per_K_mol_atoms": {"50 K": 1.5, "100 K": 5.1, "200 K": 10.8, "298 K": 14.8, "600 K": 21.0, "1000 K": 23.3}, "isochoric_specific_heat_at_298_K_J_per_g_K": 0.527, "mean_on_site_force_constant_N_per_m": {"Zn": 149, "P": 786, "N": 461, "S": 144}, "rms_displacement_along_one_axis_at_298_K_Å": {"Zn": 0.073, "P": 0.052, "N": 0.066, "S": 0.074}, "rms_displacement_along_one_axis_at_0_K_Å": {"Zn": 0.041, "P": 0.036, "N": 0.05, "S": 0.047}}, "structure": {"cell": {"a": 8.176}, "sites": [["Zn", "8c", 0.1658, 0.1658, 0.1658], ["P", "12d", 0.25, 0.5, 0], ["N", "24g", 0.1401, 0.1401, 0.41], ["S", "2a", 0, 0, 0]], "relaxed_in": "r²SCAN", "starting_structure": "a calculated one from the Materials Project"}, "ground_state": {"method": "r²SCAN", "program": "dft", "energy_above_hull_meV_per_atom": 0, "magnetic_order": "none"}, "notes_on_the_results": {"notes": ["The zone's boundary is listed only where a wave doubles the cell. The softest mode there has 51% of its kinetic energy on Zn, 27% on P and 23% on N, and moves the atoms mostly across the wavevector."]}, "run_times": {"this_property": ["r²SCAN single point, 9 runs (23 atoms, 32 k-points): 15 to 26 s each on 4 vCPUs (AMD EPYC), summing to 3.3 min.", "r²SCAN single point, 38 runs: from 11 s (46 atoms, 16 k-points) to 35 s (92 atoms, 2×2×2 k-mesh) on 16 vCPUs (AMD EPYC), summing to 12 min.", "r²SCAN DFPT permittivity and Born charges with their ground state (23 atoms, 32 k-points, further k-points of its own for the field's response): 13 s on 16 vCPUs (AMD EPYC).", "phonopy, phonon spectrum and thermal properties from given force constants (23 atoms): 4 s on 4 vCPUs (AMD EPYC).", "phonopy, phonon density of states from given force constants (23 atoms): 3 s on 4 vCPUs (AMD EPYC).", "phonopy, phonon dispersion from given force constants (23 atoms): 3 s on 4 vCPUs (AMD EPYC).", "Together these used 3.4 vCPU-hours."]}}